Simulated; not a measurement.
{"material": "amorphous SiO₂/largely crystalline HfO₂ with an oxide layer of 50% P and 50% Tc", "family": "dipole layers between amorphous silica and largely crystalline hafnia", "design": {"dopant": "P", "codopant": "Tc", "share": 50}, "added_cations_1e14_per_cm2": {"P": 3.63, "Tc": 3.63}, "method": "Learned potentials made this structure. NEP89 quenched the two films, and PET-MAD relaxed them, and then, with every mass set to 25 u, melted the middle of the stack at 5000 K, held it at 3200 K for 4.5 ps, cooled it to 1400 K in 9 ps and then to 100 K, and relaxed it. r²SCAN at 500 eV (PAW, Γ point, dipole correction) then relaxed it for up to 12 steps, towards 0.12 eV/Å. Atoms tagged 0 stayed where the potentials put them, and those tagged 2 moved as one body. The undoped stacks' and crystalline oxides' values were calculated beforehand in the DFT code, with the same PAW files. A threshold shift is the vacuum step of a blank, which is the same stack with a layer of HfO₂, less this stack's. In trials with P alone, no chain of bonds joined the silica to the hafnia in 3 of 16 cells. The shift of such a cell is that of two separate faces with the oxide between them, and not of a bonded gate stack. In trials with Tc alone, no chain of bonds joined the silica to the hafnia in 8 of 11 cells. The shift of such a cell is that of two separate faces with the oxide between them, and not of a bonded gate stack.", "check_against_measurements": "This method missed its check: for six elements, differences between mean shifts were 0.32 V off, where 0.25 was allowed and predicting no change gives 0.44. That supports a large change's direction, and not its size. The other quantities are unchecked. No measured shift was compared for P. No measured shift was compared for Tc.", "limits": "There is no silicon channel, gate metal or fixed charge, and the layer was put at the interface by hand. The potentials have no explicit long-range electrostatics. PET-MAD's energies favour large dipoles more than r²SCAN's do, so it probably exaggerates differences between layers. The slab's free faces can set its gap. The melt's height is fixed by an assumed volume for each oxide, which the added thickness mostly repeats.", "note": "This is one small glass. Its step scatters from glass to glass by 0.6 to 1.2 V, depending on the layer, so only the mean of many is a prediction. A state's shares are as the DFT code divides it among the atoms, and another division would give other shares.", "zero_of_the_shifts": "The blank only adds HfO₂ to HfO₂, which should shift nothing, yet its vacuum step lies 0.26 ± 0.05 V from that of the stack with no layer, for an unknown cause. So the zero of these shifts is unsure by about that much, and those from the blank were mostly more negative than the measured ones.", "r2SCAN": {"vacuum_step_hafnia_less_silica_eV": -0.698, "slab_gap_eV": 1.112, "highest_filled_state_shares": {"O": 0.36, "Si": 0.0, "Hf": 0.02, "Tc": 0.61, "P": 0.01}, "lowest_empty_state_shares": {"O": 0.5, "Si": 0.01, "Hf": 0.0, "Tc": 0.49, "P": 0.0}, "threshold_shift_V": -1.004, "largest_force_left_eV_per_angstrom": 0.089, "dopants": {"P": {"effective_coordination_number": 3.93, "oxygen_bond_angstrom": 1.537, "share_of_its_oxygens_on_Si": 0.06, "share_of_its_oxygens_on_Hf": 0.62}, "Tc": {"effective_coordination_number": 3.84, "oxygen_bond_angstrom": 1.755, "share_of_its_oxygens_on_Si": 0.12, "share_of_its_oxygens_on_Hf": 0.18}}, "Si_O_Si_bridges": 46, "oxygens_on_one_Si": 4, "O_O_bonds": 1}, "structure_from_the_learned_potentials": {"cell_angstrom": [10.5, 10.5, 31.0], "elements": "O O O O O Si Si Si Si O Si Si O O O O O O O O Si Si O O Si Si O O O O Si O O Si Si O O Si O O Si Si Si Si O Si O O O O O O Si Si O O O Si O O O O O Si O O O O O Si O O Hf O Hf Hf Hf Hf O O O O O O O O O O O Hf O O O O O O O O O O O O O O Hf Hf Hf O O O O O Hf Hf Hf O O O O O Hf Hf Hf Hf Hf Hf O Hf O Hf Hf O O O O O Hf Hf O O Hf O O O O Tc P O O O P Tc O O Tc O O O P O O O O O O Tc O P O O O O O O O O", "tags": "01101001111001001110010101100011110000111111101110000111000000000011100122111121112121122122212112121221121221212121121212212222112211112122211211111111111111111111111111111111", "positions_angstrom": [[1.5, 6.109, 8.453], [1.944, 1.504, 12.339], [0.143, 10.002, 11.669], [9.453, 1.032, 5.126], [10.484, 7.639, 12.651], [4.208, 8.184, 6.131], [9.647, 2.476, 5.921], [8.513, 5.748, 10.929], [0.733, 8.507, 11.432], [3.768, 9.391, 10.326], [8.01, 3.687, 9.198], [3.072, 6.487, 8.319], [7.533, 4.379, 7.822], [9.581, 4.84, 11.798], [8.498, 3.562, 5.507], [2.8, 2.696, 7.445], [2.34, 1.611, 9.789], [1.416, 3.761, 10.985], [4.942, 7.596, 11.927], [9.347, 2.106, 7.484], [7.524, 4.675, 6.236], [10.301, 3.614, 10.982], [7.769, 8.031, 7.564], [7.425, 4.744, 10.28], [6.704, 9.218, 7.594], [0.141, 6.964, 8.834], [7.544, 6.744, 11.778], [3.265, 4.152, 5.361], [8.193, 6.123, 5.851], [9.105, 8.671, 5.324], [2.448, 2.51, 11.137], [6.538, 2.721, 12.003], [9.51, 0.473, 9.545], [6.942, 1.516, 11.03], [9.963, 10.041, 5.637], [0.976, 9.902, 5.118], [5.645, 8.907, 6.409], [2.952, 1.328, 8.31], [5.663, 0.576, 10.848], [3.934, 3.068, 11.427], [6.056, 6.539, 12.431], [3.666, 7.914, 10.967], [9.615, 0.638, 11.139], [5.175, 3.486, 12.396], [9.394, 6.386, 9.714], [2.338, 2.895, 5.888], [8.082, 0.543, 11.657], [3.604, 6.755, 9.839], [9.629, 3.658, 9.494], [3.351, 7.867, 7.484], [0.69, 3.065, 5.756], [9.98, 10.101, 7.259], [4.397, 5.188, 5.999], [4.974, 10.223, 9.686], [5.964, 9.139, 9.027], [5.418, 5.075, 12.312], [5.934, 4.643, 5.796], [2.359, 10.478, 5.733], [3.961, 5.355, 7.567], [3.424, 9.337, 5.311], [2.252, 0.192, 7.365], [2.692, 1.472, 5.138], [4.458, 0.77, 8.573], [8.807, 7.499, 6.458], [10.143, 7.243, 7.321], [4.354, 6.725, 5.384], [0.574, 8.18, 9.845], [10.025, 2.139, 11.584], [7.392, 2.223, 9.601], [9.003, 0.622, 8.041], [7.481, 0.161, 7.611], [2.27, 8.084, 11.789], [4.044, 5.017, 25.453], [5.194, 3.266, 25.878], [5.422, 6.085, 19.978], [0.823, 7.835, 18.022], [6.072, 9.102, 20.802], [0.386, 2.136, 20.58], [10.444, 3.276, 25.882], [9.464, 8.485, 18.635], [7.068, 2.045, 19.877], [1.732, 10.324, 22.118], [2.752, 3.274, 25.829], [6.963, 6.312, 21.531], [5.514, 5.017, 24.064], [4.963, 2.039, 21.15], [6.748, 7.155, 19.084], [5.513, 8.519, 24.062], [10.44, 10.275, 25.877], [0.527, 0.759, 16.681], [7.998, 10.273, 25.828], [8.04, 8.523, 23.87], [5.515, 1.52, 24.059], [9.178, 0.5, 17.302], [2.749, 10.27, 25.825], [6.72, 10.432, 22.208], [1.692, 6.889, 22.253], [2.793, 1.526, 23.87], [3.376, 0.174, 18.677], [2.791, 8.524, 23.865], [0.091, 7.257, 15.715], [5.191, 10.269, 25.875], [5.189, 6.767, 25.877], [2.59, 3.728, 18.313], [8.424, 10.196, 18.926], [1.379, 10.275, 24.352], [2.629, 8.519, 21.468], [8.042, 5.021, 23.872], [10.44, 6.772, 25.878], [9.744, 5.994, 21.419], [7.997, 6.776, 25.828], [0.732, 1.019, 14.576], [6.632, 3.27, 24.352], [7.863, 1.538, 21.744], [1.382, 3.276, 24.354], [9.35, 0.761, 20.436], [8.339, 4.762, 19.623], [8.044, 1.525, 23.871], [4.205, 9.935, 21.457], [8.001, 3.273, 25.829], [3.383, 1.138, 21.948], [4.042, 8.518, 25.45], [9.292, 8.522, 25.456], [8.15, 4.702, 21.79], [6.628, 6.769, 24.353], [9.295, 5.022, 25.456], [2.748, 6.774, 25.821], [4.047, 1.519, 25.453], [4.496, 7.591, 20.886], [1.106, 5.168, 21.47], [6.63, 10.271, 24.352], [0.263, 8.524, 24.066], [6.891, 3.231, 22.323], [1.156, 9.485, 17.02], [1.357, 3.308, 22.18], [2.024, 8.632, 14.465], [9.296, 1.524, 25.457], [8.567, 7.091, 19.926], [0.265, 1.528, 24.066], [2.793, 5.019, 23.868], [1.377, 6.773, 24.349], [5.406, 9.436, 14.615], [5.364, 6.524, 14.927], [0.263, 5.023, 24.064], [7.176, 8.379, 16.454], [4.036, 2.44, 15.423], [1.997, 1.586, 13.905], [2.578, 5.436, 20.096], [5.192, 1.449, 16.104], [4.845, 2.337, 18.642], [5.634, 2.626, 19.897], [2.863, 1.726, 18.511], [2.271, 3.034, 14.318], [0.247, 4.035, 19.77], [5.645, 8.228, 15.752], [4.933, 3.026, 13.908], [2.539, 1.742, 16.613], [6.445, 10.026, 19.162], [9.634, 4.585, 18.74], [9.547, 3.735, 17.559], [1.992, 6.142, 17.712], [4.479, 8.343, 16.959], [1.686, 8.299, 19.739], [9.353, 2.985, 21.704], [0.895, 1.516, 18.594], [0.972, 7.357, 14.234], [6.494, 6.801, 14.032], [2.848, 5.21, 18.561], [1.88, 5.963, 14.087], [2.442, 1.983, 20.435], [4.065, 3.91, 16.209], [5.747, 4.13, 20.159], [3.27, 0.832, 14.326], [8.107, 8.805, 20.744], [10.004, 6.102, 18.588], [4.307, 5.621, 18.363]]}, "structure_after_r2SCAN": {"cell_angstrom": [10.5, 10.5, 31.0], "elements": "O O O O O Si Si Si Si O Si Si O O O O O O O O Si Si O O Si Si O O O O Si O O Si Si O O Si O O Si Si Si Si O Si O O O O O O Si Si O O O Si O O O O O Si O O O O O Si O O Hf O Hf Hf Hf Hf O O O O O O O O O O O Hf O O O O O O O O O O O O O O Hf Hf Hf O O O O O Hf Hf Hf O O O O O Hf Hf Hf Hf Hf Hf O Hf O Hf Hf O O O O O Hf Hf O O Hf O O O O Tc P O O O P Tc O O Tc O O O P O O O O O O Tc O P O O O O O O O O", "tags": "01101001111001001110010101100011110000111111101110000111000000000011100122111121112121122122212112121221121221212121121212212222112211112122211211111111111111111111111111111111", "positions_angstrom": [[1.5, 6.109, 8.453], [1.996, 1.57, 12.316], [0.138, 10.044, 11.645], [9.453, 1.032, 5.126], [10.49, 7.722, 12.675], [4.208, 8.184, 6.131], [9.647, 2.476, 5.921], [8.506, 5.777, 10.92], [0.733, 8.549, 11.429], [3.732, 9.398, 10.261], [7.975, 3.7, 9.217], [3.072, 6.487, 8.319], [7.533, 4.379, 7.822], [9.568, 4.867, 11.785], [8.498, 3.562, 5.507], [2.8, 2.696, 7.445], [2.351, 1.642, 9.78], [1.398, 3.8, 10.935], [4.952, 7.684, 11.874], [9.347, 2.106, 7.484], [7.524, 4.675, 6.236], [10.289, 3.638, 10.975], [7.769, 8.031, 7.564], [7.406, 4.784, 10.274], [6.704, 9.218, 7.594], [0.146, 6.969, 8.836], [7.569, 6.815, 11.745], [3.265, 4.152, 5.361], [8.193, 6.123, 5.851], [9.105, 8.671, 5.324], [2.466, 2.577, 11.112], [6.489, 2.765, 12.006], [9.485, 0.493, 9.549], [6.896, 1.551, 11.054], [9.963, 10.041, 5.637], [0.976, 9.902, 5.118], [5.645, 8.907, 6.409], [2.952, 1.328, 8.31], [5.642, 0.575, 10.858], [3.936, 3.192, 11.368], [6.078, 6.651, 12.404], [3.653, 7.94, 10.942], [9.593, 0.675, 11.145], [5.153, 3.598, 12.383], [9.393, 6.385, 9.693], [2.338, 2.895, 5.888], [8.06, 0.592, 11.662], [3.596, 6.757, 9.836], [9.592, 3.659, 9.497], [3.351, 7.867, 7.484], [0.69, 3.065, 5.756], [9.98, 10.101, 7.259], [4.397, 5.188, 5.999], [4.97, 10.227, 9.688], [5.971, 9.147, 9.03], [5.464, 5.181, 12.274], [5.934, 4.643, 5.796], [2.359, 10.478, 5.733], [3.961, 5.355, 7.567], [3.424, 9.337, 5.311], [2.252, 0.192, 7.365], [2.692, 1.472, 5.138], [4.458, 0.77, 8.573], [8.807, 7.499, 6.458], [10.143, 7.243, 7.321], [4.354, 6.725, 5.384], [0.562, 8.187, 9.849], [10.02, 2.169, 11.587], [7.338, 2.248, 9.61], [9.003, 0.622, 8.041], [7.481, 0.161, 7.611], [2.266, 8.105, 11.777], [4.128, 5.411, 25.466], [5.278, 3.66, 25.891], [5.404, 6.522, 20.057], [0.841, 8.291, 18.106], [6.075, 9.531, 20.805], [0.383, 2.599, 20.479], [10.528, 3.67, 25.895], [9.474, 8.951, 18.689], [7.045, 2.436, 19.931], [1.766, 10.712, 22.181], [2.836, 3.668, 25.842], [6.959, 6.738, 21.638], [5.599, 5.412, 24.077], [4.896, 2.566, 21.172], [6.719, 7.676, 19.252], [5.598, 8.913, 24.075], [10.525, 10.669, 25.89], [0.467, 1.141, 16.613], [8.083, 10.668, 25.841], [8.125, 8.917, 23.883], [5.599, 1.915, 24.072], [9.137, 0.922, 17.264], [2.834, 10.665, 25.838], [6.739, 10.872, 22.217], [1.737, 7.28, 22.27], [2.878, 1.92, 23.883], [3.411, 0.601, 18.544], [2.876, 8.919, 23.878], [0.026, 7.521, 15.701], [5.276, 10.664, 25.888], [5.273, 7.162, 25.89], [2.607, 4.205, 18.274], [8.402, 10.647, 18.913], [1.464, 10.67, 24.365], [2.666, 8.941, 21.532], [8.127, 5.416, 23.886], [10.524, 7.166, 25.891], [9.76, 6.422, 21.453], [8.082, 7.17, 25.841], [0.715, 1.245, 14.526], [6.717, 3.664, 24.365], [7.928, 1.938, 21.762], [1.467, 3.67, 24.367], [9.381, 1.213, 20.385], [8.343, 5.258, 19.634], [8.128, 1.919, 23.884], [4.211, 10.4, 21.417], [8.086, 3.667, 25.842], [3.357, 1.581, 21.927], [4.126, 8.913, 25.464], [9.376, 8.917, 25.469], [8.138, 5.116, 21.79], [6.713, 7.164, 24.366], [9.38, 5.416, 25.47], [2.832, 7.169, 25.834], [4.132, 1.914, 25.466], [4.495, 8.015, 20.987], [1.119, 5.578, 21.496], [6.715, 10.665, 24.365], [0.348, 8.919, 24.079], [6.938, 3.612, 22.34], [1.111, 9.883, 17.003], [1.417, 3.698, 22.154], [2.081, 8.73, 14.451], [9.38, 1.919, 25.47], [8.594, 7.574, 20.008], [0.35, 1.922, 24.079], [2.877, 5.414, 23.881], [1.462, 7.168, 24.362], [5.688, 9.951, 14.35], [5.32, 7.101, 14.822], [0.348, 5.418, 24.077], [7.124, 8.857, 16.422], [3.979, 2.795, 15.473], [2.021, 1.774, 13.884], [2.62, 5.848, 20.129], [5.201, 1.86, 16.127], [4.857, 2.805, 18.658], [5.633, 3.074, 19.921], [2.852, 2.138, 18.447], [2.231, 3.255, 14.173], [0.257, 4.518, 19.733], [5.658, 8.81, 15.578], [4.882, 3.234, 13.9], [2.462, 2.194, 16.553], [6.434, 10.457, 19.17], [9.623, 5.085, 18.733], [9.505, 4.255, 17.544], [2.015, 6.624, 17.768], [4.38, 9.08, 16.632], [1.698, 8.751, 19.802], [9.389, 3.436, 21.668], [0.883, 1.99, 18.487], [0.972, 7.494, 14.275], [6.506, 7.041, 13.974], [2.879, 5.66, 18.579], [1.81, 6.052, 14.218], [2.396, 2.303, 20.376], [4.027, 4.344, 16.103], [5.832, 4.577, 20.175], [3.259, 1.055, 14.404], [8.129, 9.298, 20.783], [9.998, 6.6, 18.607], [4.337, 6.1, 18.397]]}, "run_times": ["melt and quench of 2 cells with the learned potential PET-MAD, 64 runs (176 atoms): 3,109 to 8,227 s each on 4 vCPUs (AMD EPYC, Intel Xeon).", "r²SCAN relaxation, 126 runs (176 atoms): 161 to 2,006 s each on 16 vCPUs (AMD EPYC, Intel Xeon).", "HSE06 single point, 3 runs (176 atoms): 823 to 1,023 s each on 16 vCPUs (AMD EPYC)."]}